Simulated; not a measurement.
{"material": "amorphous B₀.₉Ti₀.₁O₁.₅₅ on GaAs", "family": "amorphous insulators on silicon, germanium and other cubic channels", "design": {"channel": "GaAs", "host": "B", "guest": "Ti", "share": 0.1, "nitrogen": 0}, "what": "band alignment of amorphous B₀.₉Ti₀.₁O₁.₅₅ and GaAs(001), as the mean of 10 stacks", "method": "A stack is periodic, with two abrupt interfaces on GaAs(001), and has no native oxide, interlayer, hydrogen or fixed charge. Both of the channel's faces end in Ga. The insulator has just enough extra anions to take the electrons of the faces' cut bonds. The insulator was melted and quenched between the faces by the learned potential PET-MAD, with every mass set to 25 u, under restraints that keep the channel whole, its back bonds free of anions, the anions apart and the film unpolarised. Then r²SCAN relaxed it for up to about eight steps at one k-point, with the channel's inner planes held, and lined up the two sides by the potentials at their atoms. The insulator's edges are medians over 6 cells of the glass alone, which PET-MAD quenched and r²SCAN relaxed. They are from PBE0 with 1/ε∞ of exact exchange, in one snapshot of PET-MAD's zero-point and 300 K vibrations. The channel's edges are HSE06's at r²SCAN's lattice, with the valence edge raised as spin–orbit coupling raises r²SCAN's. The code is our DFT code, but for the channel's lattice and spin–orbit shift and the glass's ε∞, which are VASP's. The optical permittivity is from r²SCAN in VASP.", "check_against_measurements": {"summary": "This method failed its check, against internal photoemission from one group on 12 channels and photoemission from seven groups on silicon. Between channels, a change in the insulator's conduction edge over the channel's valence edge was 0.68 eV off (root mean square), where 0.5 was allowed and predicting no change gives 0.70. A change of insulator was 0.69 eV off for electrons, against 0.64, and 0.87 for holes, against 0.92. Without silica, both were about twice as far off as predicting no change. Against internal photoemission, the conduction edges of insulators other than silica lay 0.5 eV too low on silicon, on average, and 0.5 eV too high on germanium. Barriers for holes were 0.7 eV too high on average, and Al₂O₃'s and HfO₂'s on silicon 0.9 to 2.3 eV too high. Nine of the alloy channels weren't compared, SiGe among them. The channel's gap, which the barrier for electrons subtracts, is unchecked, as are the density, the permittivity and the bonds.", "properties": {}}, "caveats": ["The potential feels no long-range field, and it sets where the ions near the interface end up, and so the interface's dipole. Melting eight pairs again in r²SCAN moved their mean barriers by up to 0.7 eV, and the standard errors leave that out.", "A stack has a gap if r²SCAN gives it over 0.3 eV at its one k-point. The others are averaged in, and the mean is unsound if they are the majority.", "By our own rule, a cell is partly crystallised if its cations' strongest Bragg peak is over half a perfect crystal's. Glassy ones have 0.15 to 0.4 of it, and some lie between.", "The hybrid's gaps of these glasses can miss those of real films by about 2 eV either way. Silica's is 9.9 eV against a measured 8.9 (Afanas'ev and Stesmans, 2000)."], "percent_of_stacks_with_a_gap": 90.0, "channel_gap_ev": 1.231, "values": {"electron_barrier_ev": 2.68, "hole_barrier_ev": 4.761, "insulator_gap_ev": 8.672, "density_g_cm3": 1.67, "optical_permittivity": 2.12}, "standard_errors_of_sampling": {"electron_barrier_ev": 0.245, "hole_barrier_ev": 0.238, "insulator_gap_ev": 0.121, "density_g_cm3": 0.044, "optical_permittivity": 0.032}, "standard_deviation_between_stacks_ev": 0.711, "with_the_glass_edges_from": {"r2scan": {"electron_barrier_ev": 1.038, "hole_barrier_ev": 2.396}, "hse06": {"electron_barrier_ev": 1.547, "hole_barrier_ev": 3.264}, "dielectric_dependent_pbe0_at_rest": {"electron_barrier_ev": 2.831, "hole_barrier_ev": 5.097}}, "partly_crystallised_but_counted_with_the_rest": {"stacks": "0 of 10", "cells_of_the_glass": "0 of 6"}, "definitions": "The barrier for holes is the channel's valence edge less the insulator's, and that for electrons is the insulator's conduction edge less the channel's. By our own rule, the glass's valence edge passes over one filled level for every 20 anions, which in oxides usually puts it 0.2 to 0.7 eV under the highest, and with nitrogen can put it further. Its conduction edge passes over up to as many empty levels that are spread over fewer than ten atoms.", "run_times": ["r²SCAN and HSE06 on the channel's crystal in our DFT code (8 atoms): 46 s on 16 vCPUs (Intel Xeon).", "melt, quench and vibrations of the glass with PET-MAD, 6 runs (130 atoms): 2,050 to 2,421 s each on 4 vCPUs (Intel Xeon).", "r²SCAN relaxation of the glass in our DFT code, 6 runs (130 atoms): 234 to 874 s each on 16 vCPUs (AMD EPYC).", "levels of the glass in our DFT code, once with HSE06 and twice with dielectric-dependent PBE0, 6 runs (130 atoms): 256 to 439 s each on 16 vCPUs (AMD EPYC).", "melt and quench of the insulator on the channel with PET-MAD, 10 runs (258 atoms): 998 to 2,113 s each on 16 vCPUs (AMD EPYC, Intel Xeon).", "r²SCAN relaxation of the stack in our DFT code, 10 runs (258 atoms): 257 to 574 s each on 16 vCPUs (AMD EPYC, Intel Xeon)."]}